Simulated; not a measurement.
{"property": "capture of carriers at a defect's level", "host": "monoclinic HfO₂", "formula": "HfO2", "space_group": "P2_1/c", "defect": "N on a site of O next to Ti on a site of Hf", "symbol": "N_O–Ti_Hf", "level": "(0/-1)", "lies_on": "site 1 of O's 2 kinds (4 Hf at a mean 2.20 Å in the crystal)", "method": "Every value is calculated by DFT, and not measured, in our plane-wave PAW DFT code. Each is under its method's name: the screened hybrid HSE06; DD-r²SCAN, which is r²SCAN with a share of 1/ε∞ = 0.22 of unscreened exact exchange; the middle-range hybrid HISS; or plain r²SCAN, whose gap is too narrow. The cell has 144 sites, on r²SCAN's lattice, with one mean-value k-point and smooth cutoffs centred on 510 eV (HSE06 and HISS) and 540 eV (DD-r²SCAN and r²SCAN). Each charge's start came from a search of many sites, shapes and spins in r²SCAN and HSE06, on an earlier build. HSE06 relaxed those starts. To find two states that a downhill path joins, one charge's structure is then given the other charge and relaxed. Each method relaxed both states at those spins, and followed each along the line through the minima, with closed shells kept unpolarised. Lower electronic states were searched for at both minima's structures, and not at the other points. The points take a looser SCF tolerance than the default, which moved a test's energy by under 0.2 meV. Where the carrier leaves its orbital on the defect, the difference of the two curves is extended as a straight line. Levels have Kumagai and Oba's correction (Phys. Rev. B 89, 195205), and count from that method's own band edges. The ions beyond the cell are added, as a second vibration that a point charge displaces, to the relaxation energies, Huang–Rhys factors, light, barriers and cross-sections. Cross-sections follow Alkauskas, Yan and Van de Walle (Phys. Rev. B 90, 075202), on each method's anharmonic curves. All take HSE06's electron–phonon coupling with the bands within 26 meV of the edge, uncorrected for the cell's charge, and a point charge's Sommerfeld factor at HSE06's harmonic mean mass. That analysis is by our own code. There is no spin–orbit coupling, dispersion term, vibrational entropy or narrowing of the gap by vibrations.", "lab_check": {"result": "This kind missed most of the marks that were set before it was compared with measurements. Only its levels passed. The figures are HSE06's, mostly for Si, Ge and GaN, and no gate oxide or silicon nitride was checked.", "levels": "Passed in HSE06 and DD-r²SCAN, and missed in the other two. 55 of 57 were found, and missed by 0.13 eV on average (10% of the gap), and by up to 0.67. DD-r²SCAN's missed by 0.13, HISS's by 0.18 and r²SCAN's by 0.28. Differences within a host missed by 0.14 eV, which is 90% of their mean size, though those over 0.2 eV had the right sign in 93% of pairs. The only three in oxides (Ga₂O₃ and ZnO) were all about 0.4 eV too shallow (34 to 71% of their depth). HSE06's gaps of GaN and AlN are 8% too narrow, and the other hybrids' 5 to 16% too wide. Oxides' gaps may be further off.", "relaxation_energies": "Missed. 20 were too large by 0.17 eV on average (53% of the measured mean), as an offset and not a factor, and the other hybrids' were larger still. In GaN about 0.07 eV of that comes from how the measured ones are defined. Changes within a host were good to 28%, and those over 0.1 eV had the right sign in 96% of pairs. Ten phonon energies were 37% too low, largely as they leave out the ions beyond the cell.", "light": "Missed. All 16 energies were too low, by 0.45 eV on average (17%; DD-r²SCAN's missed by 12% and HISS's by 11%) and by up to 1.3 in ZnO, though changes over 0.2 eV within a host all had the right sign. Ten widths in GaN were within 11% on average, but their order was unreliable.", "cross_sections": "Missed badly. 30 of 44 got a value. The 16 that release under three times their relaxation energy were off by a median factor of 10, and by up to 10⁵. The other 14 were off by a median factor of about 6,000, and by up to 10¹⁰ or more, nearly all too low, as were all 7 at attractive centres.", "barriers": "Missed. The cross-sections' own had a value for only 11, which missed by 0.02 eV on average, or as much as their size. Of the 16 classical barriers on the curves, 8 were under 0.1 eV, and the rest were 0.12 to 2.3 eV. So a high barrier or a small cross-section here doesn't show that the real capture is slow."}, "known_error": "A random sample, of 69 levels of 25 defects, was repeated in HSE06 in a cell about twice as large, at one k-point. In gaps over 2 eV the levels moved by 0.3% of the gap on average, the relaxation energies by 1.5% of their mean and the barriers by 5% of theirs. In narrower gaps those were 1.3%, 7% and 27%, the last mostly in a few cases. Cross-sections typically moved under twofold, but at worst by over 10⁵ (in Ge). By the later, fuller set of those repeats, about one in nine distances between the minima, and one in seven Huang–Rhys factors, moved by 10% or more. Searching 26 crossings in all coordinates changed their barriers by about 20% of their mean, and lowered 5 by over 0.1 eV. In a small cell, VASP's HSE06 repeated 172 sums of the two relaxation energies to 0.3% of their mean in the wider gaps, and to 0.5% in the narrower. In one more it ended in another electronic state, and was 55% higher. A barrier that rests on an extended curve is rough. Searching 61 defects again, with three times the random moves, found a lower state at 7 of their 183 stable charges (4%).", "definitions": "Q is the mass-weighted distance along the straight line from the higher charge's minimum (x = 0) to the lower's (x = 1). A charge's relaxation energy is its energy at the other's structure above its own minimum. Its phonon energy is from the cell's curvature along Q about that minimum, and its Huang–Rhys factor counts the phonons in its relaxation. A barrier on the curves is the least classical energy at which the two states meet, with the carrier at its band's edge. Tunnelling or a crossing off the line can make a real activation energy far lower, and a repulsive centre's field adds to it. Marcus's is (released − λ)²/4λ, for the mean relaxation energy λ, where the two are within twofold. A capture is inverted if it releases more than the final charge's relaxation energy. Light's energies are vertical ones, between the level and that band's edge. They're given where they lie in the gap and both charges keep the carrier on the defect, and don't show that it glows. A width is at half height, for a Gaussian. It takes one vibration along the line for all those in the cell, and so is narrower than they would give wherever soft and stiff ones both take part. A cross-section is for direct capture by many phonons alone, into one final structure, and is the coefficient over √(3kT/m), with the density-of-states mass. It leaves out capture through excited or hydrogen-like states, other vibrations, Auger capture and light, so a real one can be far larger. The carrier is taken to be in its band, though many oxides trap holes by themselves. A host's atom between the sites, with an empty site beside it, has sometimes just swung aside by about 1 Å, with its bonds whole. A small v is a vacancy.", "notes_with_values_in_HSE06_unless_they_name_another_method": ["In this host HSE06 traps a hole with no defect, about 0.11 eV from its band's edge. So a defect binds one only by as much as its level is deeper than that.", "Some of these results are doubtful; see the notes after them."], "band_gap_eV": {"HSE06": 5.72, "DD-r²SCAN": 6.58, "HISS": 6.58, "r²SCAN": 4.59}, "level_above_valence_band_eV": {"HSE06": 1.64, "DD-r²SCAN": 2.16, "HISS": 2.27, "r²SCAN": 0.93}, "distance_between_the_minima_u½Å": {"HSE06": 2.82, "DD-r²SCAN": 2.89, "HISS": 2.97, "r²SCAN": 2.62}, "longest_move_of_an_atom_Å": {"HSE06": 0.18, "DD-r²SCAN": 0.18, "HISS": 0.19, "r²SCAN": 0.16}, "part_of_each_relaxation_energy_from_ions_beyond_the_cell_eV": 0.28, "states": [{"charge": 0, "net_spin_μB": 1, "structure_in_HSE06": "One N lies on a 4-fold site of O, with 1 Ti at 2.01 Å, 3 Hf at 2.23 to 2.48 Å and 7 O at 2.50 to 2.85 Å. One Ti lies on a 7-fold site of Hf, with 6 O at 1.87 to 2.38 Å and 1 N at 2.01 Å. Those two atoms are 2.01 Å apart.", "relaxation_energy_eV": {"HSE06": 1.16, "DD-r²SCAN": 1.25, "HISS": 1.35, "r²SCAN": 0.96}, "phonon_energy_meV": {"HSE06": 31, "DD-r²SCAN": 31, "HISS": 32, "r²SCAN": 30}, "Huang_Rhys_factor": {"HSE06": 32.0, "DD-r²SCAN": 34.0, "HISS": 37.0, "r²SCAN": 26.0}}, {"charge": -1, "net_spin_μB": 0, "structure_in_HSE06": "One N lies on a 4-fold site of O, with 1 Ti at 1.92 Å, 3 Hf at 2.16 to 2.26 Å and 5 O at 2.59 to 2.79 Å. One Ti lies on a 7-fold site of Hf, with 1 N at 1.92 Å and 6 O at 1.94 to 2.36 Å. Those two atoms are 1.92 Å apart.", "relaxation_energy_eV": {"HSE06": 1.29, "DD-r²SCAN": 1.35, "HISS": 1.42, "r²SCAN": 1.16}, "phonon_energy_meV": {"HSE06": 34, "DD-r²SCAN": 34, "HISS": 34, "r²SCAN": 34}, "Huang_Rhys_factor": {"HSE06": 33.0, "DD-r²SCAN": 35.0, "HISS": 37.0, "r²SCAN": 29.0}}], "electron_capture": {"reaction": "N_O–Ti_Hf(0) + e⁻ → N_O–Ti_Hf(-1)", "centre": "neutral", "energy_released_eV": {"HSE06": 4.08, "DD-r²SCAN": 4.42, "HISS": 4.31, "r²SCAN": 3.65}, "Marcus's_barrier_eV": {"HSE06": 1.67, "DD-r²SCAN": 1.88, "HISS": 1.54, "r²SCAN": 1.58}, "emitted_light_eV": {"HSE06": 2.8, "DD-r²SCAN": 3.07, "HISS": 2.88, "r²SCAN": 2.49}, "its_width_at_0_K_eV": {"HSE06": 0.56, "DD-r²SCAN": 0.56, "HISS": 0.58, "r²SCAN": 0.54}, "absorbed_light_that_frees_the_carrier_eV": {"HSE06": 5.25, "DD-r²SCAN": 5.67, "HISS": 5.65}, "doubts_on_the_cross_section": "In HSE06 the capture releases over three times its relaxation energy, where one vibration gives far too little, and other routes usually take over.", "direct_multiphonon_cross_section_at_300_K_cm²": {"HSE06": "under 1e-24", "DD-r²SCAN": "under 1e-24", "HISS": "under 1e-24", "r²SCAN": "under 1e-24"}, "in_HSE06": {"coupling_eV_per_u½Å": 0.0011, "coupling_taken_at": "N_O–Ti_Hf(-1)", "Sommerfeld_factor_at_300_K": 1.0}}, "hole_capture": {"reaction": "N_O–Ti_Hf(-1) + h⁺ → N_O–Ti_Hf(0)", "centre": "attractive", "energy_released_eV": {"HSE06": 1.64, "DD-r²SCAN": 2.16, "HISS": 2.27, "r²SCAN": 0.93}, "barrier_rests_on_an_extended_curve_in": "HSE06 and r²SCAN", "barrier_on_the_curves_eV": {"HSE06": 0.06, "r²SCAN": 0.0}, "Marcus's_barrier_eV": {"HSE06": 0.03, "DD-r²SCAN": 0.14, "HISS": 0.14, "r²SCAN": 0.0}, "emitted_light_eV": {"HSE06": 0.47, "DD-r²SCAN": 0.91, "HISS": 0.92}, "its_width_at_0_K_eV": {"DD-r²SCAN": 0.53, "HISS": 0.55}, "absorbed_light_that_frees_the_carrier_eV": {"HSE06": 2.92, "DD-r²SCAN": 3.51, "HISS": 3.69, "r²SCAN": 2.09}, "doubts_on_the_cross_section": "With the coupling at N_O–Ti_Hf(-1) instead, HSE06 gives 5.2e-16 cm². An attractive centre often captures much faster through its hydrogen-like states.", "direct_multiphonon_cross_section_at_300_K_cm²": {"HSE06": 4.1e-17, "DD-r²SCAN": 1.1e-18, "HISS": 1.7e-18, "r²SCAN": 1.5e-16}, "its_range_among_the_hybrids_in_decades": 1.6, "in_HSE06": {"coupling_eV_per_u½Å": 0.0006, "coupling_taken_at": "N_O–Ti_Hf(0)", "Sommerfeld_factor_at_300_K": 15.0, "coefficient_at_300_K_cm³_per_s": 2.7e-10, "cross_section_cm²": {"150 K": 5.9e-17, "450 K": 3.6e-17}, "its_activation_energy_near_300_K_eV": -0.01}}, "agreement_between_methods": {"the_level_lies": {"in the gap's lower half": "HSE06, DD-r²SCAN, HISS and r²SCAN"}, "the_lower_barrier_on_the_curves_is": {"the hole's": "HSE06, DD-r²SCAN, HISS and r²SCAN"}, "the_electron's_capture_is": {"inverted": "HSE06, DD-r²SCAN, HISS and r²SCAN"}, "the_hole's_capture_is": {"inverted": "HSE06, DD-r²SCAN and HISS", "not inverted": "r²SCAN"}, "range_of_λ_among_the_hybrids_as_percent_of_its_mean": 12}, "atoms_in_HSE06": {"orbital_that_takes_the_carrier": "By Löwdin's projections at x = 0.5 and one k-point, which can make like atoms differ, it has 59% on N1 (mostly p), 7% on O5 (mostly p) and 6% on Hf3 (mostly d), and 1% on the half of the atoms that is furthest from the defect.", "bonds_and_near_distances_that_change_most_Å_from_0_to_-1": ["Hf3–N1 2.482 → 2.226", "O3–Ti1 2.037 → 2.185", "O6–Ti1 2.383 → 2.257", "Hf4–O5 2.252 → 2.145", "O5–Ti1 2.268 → 2.362", "N1–Ti1 2.007 → 1.916"], "columns": "atom | place at x = 0, in Å from the defect's middle | move to x = 1, in Å | moments at x = 0 and 1, in μB | Bader charges likewise", "nearest_atoms": ["N1 | -0.29 -0.73 -0.63 | -0.10 0.03 -0.11 | 0.68 0.00 | -1.27 -1.68", "Ti1 | 0.29 0.73 0.63 | -0.06 -0.14 -0.09 | -0.01 0.00 | 2.38 2.36", "O2 | 1.87 -0.38 0.88 | -0.01 -0.03 -0.01 | 0.02 0.00 | -1.30 -1.31", "O4 | -1.30 1.74 1.54 | -0.02 -0.02 -0.01 | 0.00 0.00 | -1.38 -1.39", "Hf1 | -1.99 -1.90 0.22 | 0.04 0.02 -0.04 | 0.02 0.00 | 2.74 2.72", "O5 | -0.93 1.66 -1.04 | -0.06 0.14 -0.04 | 0.08 0.00 | -1.36 -1.38", "Hf2 | 0.64 -2.35 -2.00 | -0.03 0.03 0.04 | 0.02 0.00 | 2.75 2.74", "O6 | -0.90 -0.93 1.87 | 0.02 0.03 -0.03 | 0.02 0.00 | -1.38 -1.38", "Hf3 | -1.62 0.26 -2.48 | 0.07 -0.02 0.08 | 0.06 0.00 | 2.75 2.73", "O7 | -2.71 -1.26 -1.69 | -0.05 -0.01 -0.02 | 0.02 0.00 | -1.36 -1.36", "Hf4 | -2.00 3.22 0.18 | 0.01 0.00 0.00 | 0.00 0.00 | 2.77 2.77"]}, "curves_in_HSE06": {"columns": "x | Q in u½Å | the cell's energy in eV above its own minimum, of N_O–Ti_Hf(0) | of N_O–Ti_Hf(-1). Brackets mark a point that the curve leaves out, as one charge's electrons are changing their state there or before it, and a dash one that wasn't obtained.", "points": ["-1.68 | -4.73 | 2.605 | 6.591", "-1.24 | -3.48 | 1.403 | 4.686", "-0.81 | -2.29 | 0.602 | 3.142", "-0.40 | -1.11 | 0.141 | 1.904", "0.00 | 0.00 | 0.000 | 1.004", "0.25 | 0.70 | 0.056 | 0.575", "0.50 | 1.41 | 0.223 | 0.261", "0.75 | 2.11 | 0.500 | 0.067", "1.00 | 2.82 | 0.880 | 0.000", "1.36 | 3.84 | (1.579) | 0.151", "1.72 | 4.85 | (2.071) | 0.617", "2.07 | 5.82 | – | 1.422", "2.41 | 6.79 | – | 2.629"]}, "host_crystal": {"primitive_cell_Å": ["5.1136 0.0000 -0.0068", "0.0000 5.1816 0.0000", "-0.8647 0.0000 5.2237"], "supercell_matrix": [[-1, 2, -1], [1, 2, 1], [2, -1, -1]], "nearest_image_Å": 12.4, "means_over_directions_in_r²SCAN": {"optical_permittivity": 4.55, "static_permittivity": 17.6, "mean_longitudinal_optical_phonon_meV": 83}, "masses_of_one_band_and_valley_in_HSE06": {"electron": {"density_of_states": 1.6, "harmonic_mean": 1.3}, "hole": {"density_of_states": 3.1, "harmonic_mean": 2.7}}}, "notes_on_the_results": {"notes_with_values_in_HSE06_unless_they_name_another_method": ["This N_O–Ti_Hf(0) lies 0.11 eV above the lowest that was found at that charge, which lies on site 2 of O's 2 kinds (3 Hf at a mean 2.08 Å in the crystal). The level between the two charges' lowest states, which needs a change of site, is at 1.75 eV from the valence band's edge.", "N_O–Ti_Hf(0) is never the lowest charge (a negative U), by at least 0.17 eV: +2 and -1 are equal at 1.92 eV from the valence band's edge, though their lowest states and its own aren't all on one kind of site.", "In r²SCAN the carrier changes its orbital on the defect between the minima. The curves keep to one orbital, so barriers beyond that change are less sure."]}, "run_times": ["HSE06 relaxation and search for lower electronic states in our DFT code, 4 runs (144 atoms): 32 to 50 s each on one H100.", "HSE06 in our DFT code: both charges' relaxations, the points of both curves, and the searches for lower electronic states (144 atoms): 252 s on one H100.", "HSE06 relaxation of the perfect supercell, and band edges in the primitive cell, in our DFT code (144 atoms): 19 s on one H200.", "HSE06 electron–phonon couplings with the band edges in our DFT code (144 atoms): 167 s on one H100.", "DD-r²SCAN in our DFT code: both charges' relaxations, the points of both curves, and the searches for lower electronic states (144 atoms): 311 s on one H100.", "DD-r²SCAN relaxation of the perfect supercell, and band edges in the primitive cell, in our DFT code (144 atoms): 17 s on one H200.", "HISS in our DFT code: both charges' relaxations, the points of both curves, and the searches for lower electronic states (144 atoms): 316 s on one H100.", "HISS relaxation of the perfect supercell, and band edges in the primitive cell, in our DFT code (144 atoms): 49 s on one H200.", "r²SCAN in our DFT code: both charges' relaxations, the points of both curves, and the searches for lower electronic states (144 atoms): 2,334 s on 32 vCPUs (Intel Xeon Platinum 8259CL).", "r²SCAN relaxation of the perfect supercell, and band edges in the primitive cell, in our DFT code (144 atoms): 20 s on 32 vCPUs (AMD EPYC)."]}